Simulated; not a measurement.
{"formula": "Ba2Zn5Sn3", "space_group": "Ibam", "property": "electric field gradients and quadrupole couplings", "method": {"name": "r²SCAN", "program": "dft", "known_error": "In our tests on 74 crystals, 83 quadrupole couplings of various elements lay typically 10% from the measured ones, and within 25% four times in five, though small ones can be far off."}, "notes": ["The gradients are for atoms at rest. Vzz is the tensor's principal value of largest size. A coupling is the size of eQVzz/h, for the isotope's tabulated quadrupole moment Q (Stone, IAEA, INDC(NDS)-0833, 2021). A site's number counts its element's sites in the structure's order.", "Spin–orbit coupling is left out, which can move the gradients at and beside Sn. In our tests it moved some heavy elements' by next to nothing, and Bi's in Bi₂Se₃ by over half."], "caution": "Some of these results are doubtful; see the notes after them.", "structure": {"cell": {"a": 11.262, "b": 13.177, "c": 6.609}, "sites": [["Ba", "8j", 0.2454, 0.1236, 0], ["Zn", "4a", 0, 0, 0.25], ["Zn", "8g", 0, 0.2587, 0.25], ["Zn", "8j", 0.1284, 0.3683, 0], ["Sn", "4b", 0.5, 0, 0.25], ["Sn", "8j", 0.1281, 0.8701, 0]], "relaxed_in": "r²SCAN", "starting_structure": "a calculated one from the Alexandria database"}, "values": {"sites": {"Ba": {"Vzz_1e21_V_per_m2": 3.86, "asymmetry": 0.06, "isotope": "137Ba", "quadrupole_coupling_size_MHz": 22.0, "highest_NQR_line_MHz": 11.0}, "Zn1": {"Vzz_1e21_V_per_m2": -1.97, "asymmetry": 0.26, "Vzz_axis": "along a", "isotope": "67Zn", "quadrupole_coupling_size_MHz": 5.8, "highest_NQR_line_MHz": 1.72}, "Zn2": {"Vzz_1e21_V_per_m2": -2.25, "asymmetry": 0.22, "Vzz_axis": "along a", "isotope": "67Zn", "quadrupole_coupling_size_MHz": 6.65, "highest_NQR_line_MHz": 1.97}, "Zn3": {"Vzz_1e21_V_per_m2": -1.37, "asymmetry": 0.24, "Vzz_axis": "at 45° to its shortest bond (to Zn)", "isotope": "67Zn", "quadrupole_coupling_size_MHz": 4.05, "highest_NQR_line_MHz": 1.2}, "Sn1": {"Vzz_1e21_V_per_m2": -21.1, "asymmetry": 0.09}, "Sn2": {"Vzz_1e21_V_per_m2": -3.87, "asymmetry": 0.98}}}, "ground_state": {"method": "r²SCAN", "program": "dft", "energy_above_hull_meV_per_atom": 26, "magnetic_order": "none"}, "notes_on_the_results": {"notes": ["At Zn3, a coarser mesh of k-points changes the gradient by 8%.", "At Ba, Sn1 and Sn2, a coarser mesh of k-points may change the gradient by up to a quarter, or by 0.04 × 10²¹ V/m² where it is small.", "Where the asymmetry is near 1, Vzz's sign and axis say little."]}, "run_times": {"this_property": ["r²SCAN single point with electric field gradients, 2 runs (20 atoms): 29 s (432 k-points) and 35 s (256 k-points) on 16 vCPUs."]}}